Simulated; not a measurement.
{"formula": "GaF2", "space_group": "C2/c", "property": "effective masses", "method": {"name": "r²SCAN without spin–orbit coupling or phonons, as the bare bands' conductivity masses, averaged over each edge's carriers at 300 K", "program": "The DFT code and BoltzTraP2 26.3.1", "known_error": "In our tests against HSE06 with spin–orbit coupling, r²SCAN's mean masses were 8% off for the electrons of 12 semiconductors and 13% off for the holes of nine, which were mostly too light."}, "notes": ["A carrier's mass is the harmonic mean over directions.", "The distance to the next band is the least at one k-point, among the states within 0.1 eV of the edge.", "Coordinates of k are in the reciprocal axes of the conventional cell.", "The remaining notes are on the crystal's structure and ground state.", "The gap of a halide in r²SCAN is typically 25 to 35% too narrow, by our tests."], "values": {"electron_mass_mₑ": 0.58, "electron_masses_by_direction_mₑ": {"at 12° from the normal to the bc plane": 0.56, "at 12° from c": 0.59, "along b": 0.6}, "electron_density_of_states_mass_mₑ": 0.58, "effective_density_of_conduction_states_at_300_K_per_cm3": 1.1e+19, "conduction_bottom_at": "zone-boundary point k = (1, 0, 0)", "distance_to_the_next_conduction_band_eV": 1.25, "hole_mass_mₑ": 1.8, "hole_masses_by_direction_mₑ": {"at 6° from c": 0.93, "along b": 2.1, "at 6° from the normal to the bc plane": 12}, "hole_density_of_states_mass_mₑ": 2.5, "effective_density_of_valence_states_at_300_K_per_cm3": 1e+20, "valence_top_at": "zone-boundary point k = (1, 0, 0)", "distance_to_the_next_valence_band_eV": 1.33}, "structure": {"cell": {"a": 12.691, "b": 4.897, "c": 5.381, "beta": 106.69}, "sites": [["Ga", "4c", 0.25, 0.25, 0], ["Ga", "4e", 0, 0.2469, 0.25], ["F", "8f", 0.1085, 0.1079, 0.9306], ["F", "8f", 0.2063, 0.4526, 0.681]], "relaxed_in": "r²SCAN", "starting_structure": "a calculated one from the Alexandria database"}, "ground_state": {"method": "r²SCAN", "program": "dft", "energy_above_hull_meV_per_atom": 96, "magnetic_order": "none"}, "run_times": {"this_property": ["r²SCAN single point with band energies, 5 runs (12 atoms, 60 k-points): from 7 s (bands at 104 k-points) to 12 s (bands at 239 k-points) on 16 vCPUs (AMD EPYC), summing to 46 s.", "BoltzTraP2, band interpolation and Boltzmann transport (12 atoms, 2 bands, 566 irreducible k-points): 10 s on 4 vCPUs (AMD EPYC).", "Together these used 13 vCPU-minutes."]}}